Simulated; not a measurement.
{"material": "amorphous SiO₂/largely crystalline HfO₂ with an oxide layer of 50% Ce and 50% Ti", "family": "dipole layers between amorphous silica and largely crystalline hafnia", "design": {"dopant": "Ti", "codopant": "Ce", "share": 50}, "added_cations_1e14_per_cm2": {"Ce": 3.63, "Ti": 3.63}, "method": "Learned potentials made this structure. NEP89 quenched the two films, and PET-MAD relaxed them, and then, with every mass set to 25 u, melted the middle of the stack at 5000 K, held it at 3200 K for 4.5 ps, cooled it to 1400 K in 9 ps and then to 100 K, and relaxed it. r²SCAN at 500 eV (PAW, Γ point, dipole correction) then relaxed it for up to 12 steps, towards 0.12 eV/Å. Atoms tagged 0 stayed where the potentials put them, and those tagged 2 moved as one body. The undoped stacks' and crystalline oxides' values were calculated beforehand in the DFT code, with the same PAW files. A threshold shift is the vacuum step of a blank, which is the same stack with a layer of HfO₂, less this stack's.", "check_against_measurements": "This method missed its check: for six elements, differences between mean shifts were 0.32 V off, where 0.25 was allowed and predicting no change gives 0.44. That supports a large change's direction, and not its size. The other quantities are unchecked. No measured shift was compared for Ce. Measured with Ti alone, in other stacks: about +0.25 V for 1 nm of its oxide (Maeng et al., Applied Physics Letters 96, 082905, 2010).", "limits": "There is no silicon channel, gate metal or fixed charge, and the layer was put at the interface by hand. The potentials have no explicit long-range electrostatics. PET-MAD's energies favour large dipoles more than r²SCAN's do, so it probably exaggerates differences between layers. The slab's free faces can set its gap. The melt's height is fixed by an assumed volume for each oxide, which the added thickness mostly repeats.", "note": "This is one small glass. Its step scatters from glass to glass by 0.6 to 1.2 V, depending on the layer, so only the mean of many is a prediction. A state's shares are as the DFT code divides it among the atoms, and another division would give other shares.", "zero_of_the_shifts": "The blank only adds HfO₂ to HfO₂, which should shift nothing, yet its vacuum step lies 0.26 ± 0.05 V from that of the stack with no layer, for an unknown cause. So the zero of these shifts is unsure by about that much, and those from the blank were mostly more negative than the measured ones.", "threshold_shift_of_all_cells_V": {"mean": -0.348, "standard_error": 0.055, "cells": 124, "mean_from_the_stack_with_no_layer": -0.085}, "r2SCAN": {"vacuum_step_hafnia_less_silica_eV": -1.162, "slab_gap_eV": 1.626, "highest_filled_state_shares": {"O": 0.95, "Si": 0.0, "Hf": 0.04, "Ce": 0.01, "Ti": 0.0}, "lowest_empty_state_shares": {"O": 0.04, "Si": 0.0, "Hf": 0.0, "Ce": 0.96, "Ti": 0.0}, "threshold_shift_V": 0.278, "largest_force_left_eV_per_angstrom": 0.402, "dopants": {"Ce": {"effective_coordination_number": 4.9, "oxygen_bond_angstrom": 2.225, "share_of_its_oxygens_on_Si": 0.18, "share_of_its_oxygens_on_Hf": 0.68}, "Ti": {"effective_coordination_number": 4.62, "oxygen_bond_angstrom": 1.912, "share_of_its_oxygens_on_Si": 0.0, "share_of_its_oxygens_on_Hf": 0.72}}, "Si_O_Si_bridges": 45, "oxygens_on_one_Si": 6, "O_O_bonds": 0}, "structure_from_the_learned_potentials": {"cell_angstrom": [10.5, 10.5, 29.0], "elements": "O Si O O O O Si O O O Si O O Si O O Si Si Si O O Si O O O Si Si O Si O O O Si O O Si Si O O Si O Si O Si O O O O Si Si O O Si O O Si O O Si O O O O O O O Si O O O Si O O O Hf O O O O O Hf O O Hf O O Hf O O O Hf O O O Hf O O O Hf O Hf O O O O O O O O O O O Hf O O Hf Hf Hf O O Hf O O Hf Hf Hf Hf Hf Hf Hf O O O Hf Hf Hf O O O O O O Hf O O O Ce O O Ce Ti O O O O O O O Ti O O Ti Ce O O O Ce Ti", "tags": "010010001011001101110100101100110100100110001000000100100001011101101111112212221112112212212112212111222112122222112122222121222111111121111212111111111111111111111111", "positions_angstrom": [[7.891, 5.193, 6.293], [9.26, 1.791, 10.317], [6.822, 0.282, 8.023], [1.609, 0.13, 7.973], [1.756, 1.538, 10.272], [0.536, 1.276, 5.852], [8.693, 3.921, 6.957], [8.406, 7.182, 7.994], [2.329, 5.946, 10.102], [0.491, 7.145, 7.886], [8.909, 4.673, 10.067], [7.749, 1.914, 9.814], [2.058, 3.404, 5.343], [9.74, 7.282, 8.933], [9.753, 6.075, 10.052], [7.268, 9.163, 9.965], [4.563, 2.6, 8.232], [4.896, 7.628, 12.734], [5.939, 5.547, 10.973], [7.435, 5.01, 10.637], [5.439, 8.671, 7.726], [2.398, 7.345, 11.018], [3.94, 5.146, 5.204], [1.858, 6.798, 5.614], [3.376, 8.013, 9.85], [4.308, 0.776, 5.903], [10.5, 8.445, 12.859], [1.113, 8.024, 11.68], [6.03, 9.64, 8.876], [7.02, 7.79, 5.82], [6.296, 0.935, 12.19], [3.743, 0.999, 11.84], [7.302, 1.797, 8.289], [9.781, 8.74, 9.61], [4.41, 7.724, 5.458], [0.564, 7.515, 6.29], [8.727, 9.355, 10.706], [9.622, 7.086, 5.662], [4.414, 2.258, 5.154], [3.07, 2.178, 10.97], [9.205, 0.39, 11.142], [1.221, 1.483, 8.776], [6.127, 2.892, 8.329], [3.434, 6.524, 5.94], [5.355, 4.46, 12.02], [3.928, 3.719, 7.277], [5.436, 10.142, 5.546], [4.317, 1.161, 7.494], [8.194, 6.815, 6.414], [3.628, 3.622, 5.688], [8.135, 2.38, 7.005], [8.216, 0.645, 15.273], [0.884, 2.815, 6.272], [3.536, 6.479, 7.55], [10.114, 1.505, 8.984], [1.424, 10.497, 6.351], [8.848, 4.271, 8.518], [2.868, 0.084, 5.615], [5.616, 8.594, 6.109], [9.508, 3.339, 10.892], [0.703, 9.109, 6.033], [9.041, 8.498, 12.066], [2.688, 3.407, 11.899], [5.029, 10.257, 9.989], [10.112, 3.799, 6.184], [3.983, 2.648, 9.718], [3.61, 6.5, 9.155], [1.507, 2.741, 7.788], [4.994, 5.782, 9.646], [0.12, 2.148, 15.698], [5.056, 0.071, 11.611], [3.402, 6.995, 12.278], [1.596, 4.239, 14.293], [0.184, 5.235, 16.308], [10.11, 0.603, 22.316], [8.363, 9.986, 22.03], [6.662, 0.913, 20.179], [6.611, 9.664, 23.841], [8.362, 7.263, 21.837], [8.358, 2.013, 21.83], [0.742, 7.243, 16.023], [2.944, 2.499, 16.112], [4.955, 7.019, 14.206], [4.86, 8.517, 23.418], [6.6, 6.19, 20.173], [10.14, 6.096, 20.161], [1.359, 8.519, 23.422], [1.359, 4.74, 22.032], [1.371, 3.649, 18.023], [4.86, 9.988, 22.027], [8.359, 3.264, 23.416], [3.32, 4.965, 16.382], [8.36, 4.738, 22.03], [8.636, 1.065, 17.883], [3.066, 10.071, 18.476], [3.111, 1.972, 23.786], [3.114, 7.223, 23.794], [10.062, 3.351, 19.769], [6.61, 5.852, 22.321], [3.316, 8.569, 19.866], [8.349, 2.134, 19.62], [6.191, 8.556, 19.493], [4.858, 4.739, 22.031], [6.607, 7.224, 23.789], [6.609, 1.972, 23.784], [10.077, 0.814, 20.145], [3.095, 0.816, 20.193], [4.856, 7.264, 21.834], [1.38, 0.818, 18.215], [4.858, 2.013, 21.83], [10.106, 1.971, 23.789], [1.359, 9.988, 22.029], [3.109, 0.603, 22.315], [1.356, 7.266, 21.84], [10.13, 8.612, 19.989], [10.137, 4.909, 18.378], [8.361, 8.516, 23.42], [1.39, 7.501, 19.774], [3.108, 9.665, 23.842], [1.356, 2.015, 21.832], [4.858, 3.264, 23.416], [10.112, 9.663, 23.845], [10.107, 7.221, 23.798], [1.345, 2.22, 19.679], [10.109, 5.854, 22.324], [3.043, 4.87, 18.564], [1.358, 3.266, 23.418], [6.612, 0.601, 22.314], [3.108, 5.854, 22.323], [10.114, 0.287, 15.104], [6.309, 2.382, 16.416], [4.613, 6.393, 18.297], [4.692, 3.605, 18.145], [8.322, 7.546, 19.707], [4.55, 7.068, 16.232], [4.935, 2.127, 19.696], [6.609, 4.412, 23.844], [1.393, 8.807, 18.196], [6.698, 3.356, 19.666], [1.372, 6.228, 18.217], [6.386, 8.031, 16.461], [10.109, 4.411, 23.846], [10.158, 10.003, 18.47], [3.108, 4.412, 23.846], [6.006, 6.987, 11.732], [5.806, 5.206, 16.266], [6.423, 9.746, 17.478], [8.551, 3.632, 17.641], [8.052, 3.237, 14.571], [6.656, 4.961, 18.116], [1.329, 3.544, 15.954], [3.028, 6.066, 20.24], [8.362, 9.012, 18.305], [4.765, 0.758, 18.224], [2.572, 7.384, 15.648], [3.059, 3.332, 19.93], [4.782, 3.364, 14.322], [4.887, 9.216, 12.501], [8.066, 2.33, 16.238], [4.197, 8.95, 17.191], [0.251, 9.948, 13.436], [4.49, 3.428, 16.213], [3.333, 4.746, 13.37], [0.078, 7.433, 14.118], [10.354, 9.286, 16.336], [8.543, 6.252, 18.183], [6.594, 2.799, 13.248], [4.861, 7.445, 19.877]]}, "structure_after_r2SCAN": {"cell_angstrom": [10.5, 10.5, 29.0], "elements": "O Si O O O O Si O O O Si O O Si O O Si Si Si O O Si O O O Si Si O Si O O O Si O O Si Si O O Si O Si O Si O O O O Si Si O O Si O O Si O O Si O O O O O O O Si O O O Si O O O Hf O O O O O Hf O O Hf O O Hf O O O Hf O O O Hf O O O Hf O Hf O O O O O O O O O O O Hf O O Hf Hf Hf O O Hf O O Hf Hf Hf Hf Hf Hf Hf O O O Hf Hf Hf O O O O O O Hf O O O Ce O O Ce Ti O O O O O O O Ti O O Ti Ce O O O Ce Ti", "tags": "010010001011001101110100101100110100100110001000000100100001011101101111112212221112112212212112212111222112122222112122222121222111111121111212111111111111111111111111", "positions_angstrom": [[7.891, 5.193, 6.293], [9.264, 1.77, 10.317], [6.822, 0.282, 8.023], [1.609, 0.13, 7.973], [1.738, 1.625, 10.278], [0.536, 1.276, 5.852], [8.693, 3.921, 6.957], [8.406, 7.182, 7.994], [2.306, 5.748, 9.951], [0.491, 7.145, 7.886], [8.915, 4.656, 10.068], [7.748, 1.908, 9.819], [2.058, 3.404, 5.343], [9.74, 7.282, 8.933], [9.732, 6.074, 10.05], [7.239, 9.169, 9.977], [4.563, 2.6, 8.232], [4.749, 7.542, 12.534], [5.924, 5.431, 10.966], [7.436, 4.951, 10.644], [5.439, 8.671, 7.726], [2.354, 7.086, 10.92], [3.94, 5.146, 5.204], [1.858, 6.798, 5.614], [3.43, 7.807, 9.886], [4.308, 0.776, 5.903], [10.5, 8.174, 12.711], [1.028, 7.752, 11.481], [6.03, 9.64, 8.876], [7.02, 7.79, 5.82], [6.238, 0.726, 12.176], [3.725, 1.063, 11.822], [7.302, 1.797, 8.289], [9.755, 8.759, 9.576], [4.41, 7.724, 5.458], [0.564, 7.515, 6.29], [8.71, 9.335, 10.698], [9.622, 7.086, 5.662], [4.414, 2.258, 5.154], [3.06, 2.259, 10.964], [9.19, 0.368, 11.158], [1.221, 1.483, 8.776], [6.127, 2.892, 8.329], [3.434, 6.524, 5.94], [5.411, 4.426, 12.139], [3.928, 3.719, 7.277], [5.436, 10.142, 5.546], [4.317, 1.161, 7.494], [8.194, 6.815, 6.414], [3.628, 3.622, 5.688], [8.135, 2.38, 7.005], [8.135, 0.279, 14.871], [0.884, 2.815, 6.272], [3.536, 6.479, 7.55], [10.11, 1.465, 8.984], [1.424, 10.497, 6.351], [8.848, 4.271, 8.518], [2.868, 0.084, 5.615], [5.616, 8.594, 6.109], [9.54, 3.32, 10.868], [0.703, 9.109, 6.033], [9.012, 8.394, 12.009], [2.798, 3.557, 11.846], [4.958, 10.24, 9.928], [10.112, 3.799, 6.184], [3.999, 2.648, 9.714], [3.646, 6.324, 9.128], [1.507, 2.741, 7.788], [4.989, 5.536, 9.609], [-0.208, 1.764, 15.538], [4.932, 0.008, 11.545], [3.289, 6.755, 12.234], [1.367, 3.671, 13.979], [0.041, 4.791, 15.988], [9.905, 0.064, 21.956], [8.158, 9.448, 21.669], [6.436, 0.374, 19.735], [6.406, 9.126, 23.48], [8.156, 6.724, 21.476], [8.153, 1.474, 21.469], [0.71, 6.823, 15.857], [2.595, 1.545, 15.788], [4.953, 7.037, 14.017], [4.654, 7.978, 23.058], [6.385, 5.675, 19.778], [9.932, 5.576, 19.81], [1.154, 7.98, 23.061], [1.154, 4.201, 21.671], [1.139, 3.146, 17.759], [4.654, 9.448, 21.666], [8.154, 2.725, 23.055], [2.935, 4.018, 16.003], [8.155, 4.199, 21.669], [8.366, 0.56, 17.557], [2.859, 9.613, 18.136], [2.906, 1.433, 23.425], [2.909, 6.684, 23.434], [9.837, 2.857, 19.473], [6.405, 5.313, 21.96], [3.106, 8.072, 19.494], [8.138, 1.665, 19.292], [5.972, 8.087, 19.211], [4.652, 4.2, 21.67], [6.401, 6.685, 23.428], [6.404, 1.433, 23.423], [9.863, 0.315, 19.792], [2.898, 0.311, 19.842], [4.651, 6.725, 21.474], [1.155, 0.296, 17.904], [4.652, 1.474, 21.469], [9.901, 1.432, 23.428], [1.154, 9.449, 21.668], [2.904, 0.064, 21.954], [1.151, 6.727, 21.479], [10.027, 8.08, 19.619], [9.912, 4.407, 18.075], [8.156, 7.977, 23.06], [1.256, 6.994, 19.42], [2.903, 9.126, 23.481], [1.151, 1.476, 21.471], [4.653, 2.725, 23.055], [9.906, 9.124, 23.484], [9.902, 6.682, 23.437], [1.118, 1.719, 19.353], [9.904, 5.315, 21.963], [2.846, 4.347, 18.192], [1.153, 2.727, 23.057], [6.406, 0.062, 21.953], [2.903, 5.315, 21.962], [10.034, -0.076, 14.839], [6.155, 1.886, 15.95], [4.389, 5.921, 17.909], [4.492, 3.134, 17.758], [8.136, 6.999, 19.375], [4.655, 6.906, 15.971], [4.715, 1.707, 19.358], [6.404, 3.873, 23.483], [1.252, 8.231, 17.719], [6.475, 2.866, 19.295], [1.192, 5.718, 17.87], [6.396, 7.84, 16.27], [9.904, 3.872, 23.485], [9.974, 9.484, 18.137], [2.902, 3.873, 23.485], [5.891, 6.956, 11.551], [5.573, 4.995, 15.839], [6.338, 9.533, 17.4], [8.343, 3.149, 17.347], [7.972, 2.977, 14.342], [6.419, 4.461, 17.646], [1.081, 3.142, 15.649], [2.848, 5.541, 19.875], [8.174, 8.552, 18.115], [4.47, 0.465, 17.797], [2.546, 6.607, 15.385], [2.873, 2.839, 19.583], [4.428, 2.84, 14.151], [4.596, 9.127, 12.338], [7.98, 1.872, 15.886], [4.061, 8.615, 16.879], [0.413, 9.651, 13.26], [4.077, 2.416, 15.949], [3.197, 4.629, 13.633], [0.099, 7.119, 13.939], [10.148, 8.918, 16.063], [8.339, 5.76, 17.822], [6.385, 2.628, 13.188], [4.681, 6.921, 19.525]]}, "run_times": ["melt and quench of 2 cells with the learned potential PET-MAD, 64 runs (168 atoms): 2,435 to 5,540 s each on 4 vCPUs (AMD EPYC, Intel Xeon).", "r²SCAN relaxation, 128 runs (168 atoms): 388 to 6,854 s each on 16 vCPUs (AMD EPYC, Intel Xeon).", "HSE06 single point, 3 runs (168 atoms): 588 to 840 s each on 16 vCPUs (AMD EPYC)."]}